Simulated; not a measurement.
{"formula": "ZnInSnS4", "space_group": "Imma", "property": "orbital make-up of the electronic states", "method": {"name": "r²SCAN, with Löwdin's projections of the states", "program": "our DFT code", "known_error": "In our tests on 61 crystals, our DFT code and VASP agreed within 0.05 eV on a centre and 1 point on a share nine times in ten, but another choice of orbitals often changes a share by 10 to 60% of itself, and typically moves a centre by 0.1 eV, or by 0.3 for an early metal's d and 0.7 for a metal's p."}, "notes": ["Our DFT code projects the states on free atoms' orbitals, made orthogonal by Löwdin's method, and our own script averages over energy, so counts and shares are approximate.", "A shell's centre is the mean energy of the middle 80% of its filled states, over all its element's atoms, and its marks are the means around their 10% and 90% points. Its count includes its share of the bonds, so a formally empty shell has one too.", "In our tests against measurement (in arXiv:1505.05245 and arXiv:2007.11150), r²SCAN put the d states of Zn and Cd 1.6 to 3.2 eV too high.", "Energies are from the Fermi level, and states are counted down to −17 eV. A shell may have gaps between its marks, so its centre is a mean and needn't be a level. Weight in a distant band can pull a mark far out, and the centre too.", "Densities of states are of both spins, and are converged to about 5%, except beside narrow peaks and in dips. Those at the Fermi level are averaged over about 0.1 eV, so beside a steep edge they take in its tail.", "The rest of the states lies in shells that aren't named, such as most elements' outer s, or in no orbital, as between the atoms. Most metals' empty p shells aren't projected on, so their neighbours' counts and shares take in part of that weight.", "These states are calculated without spin–orbit coupling, which would split In 5p and Sn 5p."], "values": {"filled_shells": {"Zn 3d": {"electrons_per_atom": 10.0, "centre_eV": -7.94, "lower_mark_eV": -8.3, "upper_mark_eV": -7.2}, "In 5s": {"electrons_per_atom": 0.9, "centre_eV": -7.71, "lower_mark_eV": -14.6, "upper_mark_eV": -5.0}, "In 5p": {"electrons_per_atom": 1.5, "centre_eV": null, "lower_mark_eV": null, "upper_mark_eV": -3.3}, "Sn 5s": {"electrons_per_atom": 1.6, "centre_eV": -6.82, "lower_mark_eV": -12.2, "upper_mark_eV": -0.3}, "Sn 5p": {"electrons_per_atom": 1.8, "centre_eV": null, "lower_mark_eV": null, "upper_mark_eV": -3.2}, "S 3p": {"electrons_per_atom": 4.8, "centre_eV": -3.99, "lower_mark_eV": -7.1, "upper_mark_eV": -2.2}}, "states_at_the_fermi_level_per_eV_per_atom": 0.28, "mean_states_per_eV_per_atom_in_ranges_from_the_fermi_level": {"−1.5 to 0 eV": 0.095, "−0.3 to 0 eV": 0.24, "0 to 0.3 eV": 0.33, "0 to 1.5 eV": 0.21}, "shares_at_the_fermi_level_percent": {"S 3p": 55, "Sn 5s": 34, "In 5s": 1, "Sn 5p": 1, "In 5p": 1, "the rest": 8}, "states_at_the_fermi_level_per_eV_per_atom_of_its_element": {"Zn 3d": 0.007, "In 5s": 0.02, "In 5p": 0.01, "Sn 5s": 0.67, "Sn 5p": 0.018, "S 3p": 0.27}}, "structure": {"cell": {"a": 7.47, "b": 7.651, "c": 10.81}, "sites": [["Zn", "4e", 0, 0.25, 0.6283], ["In", "4a", 0, 0, 0], ["Sn", "4c", 0.25, 0.25, 0.25], ["S", "8h", 0, 0.0011, 0.7558], ["S", "8i", 0.2422, 0.25, 0.0013]], "relaxed_in": "r²SCAN", "starting_structure": "a calculated one from the Alexandria database"}, "ground_state": {"method": "r²SCAN", "program": "our DFT code", "energy_above_hull_meV_per_atom": 87, "magnetic_order": "none"}, "notes_on_the_results": {"notes": ["Part of In 5p lies far down, among the s bands, which pull its lower mark down to −14.5 eV, and can pull its centre too, which comes out at −8.02 eV, so neither is given as a value.", "Part of Sn 5p lies far down, among the s bands, which pull its lower mark down to −14.3 eV, and can pull its centre too, which comes out at −6.68 eV, so neither is given as a value.", "Within 1.5 eV of the Fermi level the density of states, per eV and atom and averaged over about 0.1 eV, is highest (0.36) at the upper end of that range. Unaveraged, it is under 0.002, as in a gap or a very light band, from about −1.98 to −1.28 eV."]}, "run_times": {"this_property": ["Our DFT code, r²SCAN single point with density of states (14 atoms, 7×7×7 k-mesh, 12×12×12 k-mesh for the density of states): 44 s on 16 vCPUs (AMD EPYC)."]}}